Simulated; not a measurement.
{"material": "amorphous SiO₂/largely crystalline HfO₂ with an oxide layer of Po, at 3.6×10¹⁴ cations/cm²", "family": "thinner and thicker dipole layers between amorphous silica and largely crystalline hafnia", "design": {"dopant": "Po", "codopant": null, "share": 50, "cations": 4}, "added_cations_1e14_per_cm2": {"Po": 3.63}, "method": "Learned potentials made this structure. NEP89 quenched the two films, and PET-MAD relaxed them, and then, with every mass set to 25 u, melted the middle of the stack at 5000 K, held it at 3200 K for 4.5 ps, cooled it to 1400 K in 9 ps and then to 100 K, and relaxed it. r²SCAN at 500 eV (PAW, Γ point, dipole correction) then relaxed it for up to 12 steps, towards 0.12 eV/Å. Atoms tagged 0 stayed where the potentials put them, and those tagged 2 moved as one body. The undoped stacks' and crystalline oxides' values were calculated beforehand in the DFT code, with the same PAW files. A threshold shift is the vacuum step of a blank, which is the same stack with a layer of HfO₂, less this stack's. The blank's layer has as many cations as this one. What HSE06 adds to the blank is taken from a blank with eight. No cell was tested for whether bonds still join the silica to the hafnia.", "check_against_measurements": "At this dose the method failed its check. With La, Al and Y, mean shifts from the blank were 0.165 V off, where predicting no shift gives 0.166, though the three came out in the measured order. From the stack with no layer, which wasn't the check's zero, they were 0.05 V off. The measured values were interpolated or scaled from other doses, and the other elements and quantities are unchecked at this one. No measured shift was compared for Po.", "limits": "There is no silicon channel, gate metal or fixed charge, and the layer was put at the interface by hand. The potentials have no explicit long-range electrostatics. PET-MAD's energies favour large dipoles more than r²SCAN's do, so it probably exaggerates differences between layers. The slab's free faces can set its gap. The melt's height is fixed by an assumed volume for each oxide, which the added thickness mostly repeats.", "note": "This is one small glass. Its step scatters from glass to glass by 0.6 to 1.2 V, depending on the layer, so only the mean of many is a prediction. A state's shares are as the DFT code divides it among the atoms, and another division would give other shares.", "zero_of_the_shifts": "The blank only adds HfO₂ to HfO₂, which should shift nothing, yet its vacuum step lies 0.21 ± 0.05 V from that of the stack with no layer, for an unknown cause. So the zero of these shifts is unsure by about that much, and those from the blank were mostly more negative than the measured ones.", "threshold_shift_of_all_cells_V": {"mean": -0.795, "standard_error": 0.072, "cells": 125, "mean_from_the_stack_with_no_layer": -0.567}, "r2SCAN": {"vacuum_step_hafnia_less_silica_eV": 0.118, "slab_gap_eV": 2.794, "highest_filled_state_shares": {"O": 0.95, "Si": 0.0, "Hf": 0.05, "Po": 0.0}, "lowest_empty_state_shares": {"O": 0.49, "Si": 0.02, "Hf": 0.05, "Po": 0.44}, "threshold_shift_V": -1.499, "largest_force_left_eV_per_angstrom": 0.201, "dopants": {"Po": {"effective_coordination_number": 3.59, "oxygen_bond_angstrom": 2.09, "share_of_its_oxygens_on_Si": 0.33, "share_of_its_oxygens_on_Hf": 0.67}}, "Si_O_Si_bridges": 43, "oxygens_on_one_Si": 10, "O_O_bonds": 0}, "structure_from_the_learned_potentials": {"cell_angstrom": [10.5, 10.5, 28.0], "elements": "O O Si O O O O O O O Si O O O Si Si O O Si Si O O Si Si O O Si O Si Si O Si Si Si Si Si O Si Si O Si O Si O O O O O Si O O O O O O Si O O O O O O O Si O O Si O O O O O Hf O O Hf O O O O O Hf Hf Hf O Hf O O O O Hf O O O Hf O O Hf Hf O O O O O O O Hf O O O Hf Hf Hf O O O O O O O O Hf O O O Hf Hf Hf O Hf O Hf O O Hf O O O O Hf Hf Hf O O Po O Po O Po O O O O O Po O", "tags": "010111010010110100001001011111000111000000000101000011110111110111111000211212212211112222212211112211211212211121122121221121121222211211221221111111111111", "positions_angstrom": [[8.918, 8.432, 8.324], [3.191, 0.439, 12.037], [9.775, 1.052, 7.09], [8.026, 10.209, 10.145], [10.273, 8.555, 10.431], [5.595, 0.572, 10.923], [4.837, 8.443, 7.921], [10.301, 6.865, 12.553], [6.283, 1.078, 8.537], [0.777, 1.049, 6.502], [4.973, 7.918, 13.262], [5.702, 6.305, 5.493], [0.684, 0.445, 11.179], [4.887, 6.676, 9.925], [7.134, 6.383, 6.365], [1.71, 10.36, 12.29], [3.78, 4.45, 5.238], [2.109, 9.531, 5.378], [1.842, 8.138, 6.219], [5.511, 2.351, 7.892], [1.663, 8.728, 12.179], [2.535, 3.349, 7.192], [4.111, 5.93, 5.889], [7.825, 3.935, 10.338], [6.579, 3.515, 7.669], [1.292, 0.043, 13.869], [0.475, 1.429, 9.884], [5.821, 2.714, 17.631], [0.659, 7.661, 11.432], [8.707, 8.68, 9.927], [4.159, 5.885, 7.513], [8.142, 3.76, 7.391], [2.794, 3.078, 8.761], [4.795, 1.828, 16.728], [2.213, 5.1, 10.961], [10.212, 3.639, 11.868], [8.94, 2.442, 6.79], [2.239, 0.499, 6.076], [9.228, 8.556, 6.733], [8.087, 7.658, 5.963], [5.133, 6.892, 8.356], [8.111, 5.044, 6.366], [3.501, 2.99, 5.927], [4.367, 2.756, 8.96], [4.866, 2.257, 6.417], [10.31, 2.697, 10.579], [2.849, 6.98, 5.57], [6.414, 4.715, 10.703], [3.508, 9.333, 8.251], [3.264, 0.193, 7.357], [6.653, 6.576, 7.908], [2.259, 8.384, 7.788], [7.883, 7.696, 10.887], [1.156, 4.396, 11.997], [3.74, 4.958, 11.524], [4.32, 10.148, 11.168], [0.204, 7.961, 6.276], [2.232, 4.364, 9.536], [7.508, 2.328, 10.519], [5.445, 6.478, 12.578], [4.751, 8.833, 11.957], [6.926, 0.415, 13.429], [8.663, 4.085, 8.902], [6.902, 0.886, 10.037], [3.549, 9.729, 9.799], [8.866, 4.503, 11.481], [5.18, 5.684, 11.172], [1.919, 1.807, 9.28], [4.12, 2.81, 15.632], [9.102, 10.183, 6.481], [2.8, 1.732, 5.145], [9.939, 0.973, 8.71], [10.391, 8.042, 22.428], [5.347, 8.289, 18.063], [0.182, 7.782, 17.375], [6.89, 2.794, 22.431], [1.696, 10.145, 19.126], [1.644, 4.087, 22.803], [3.391, 1.319, 21.041], [10.234, 5.184, 17.095], [10.389, 9.293, 20.845], [3.391, 2.793, 22.429], [6.841, 9.985, 15.357], [10.337, 9.299, 18.707], [1.484, 3.079, 15.601], [8.583, 6.814, 17.16], [8.641, 1.648, 22.855], [3.391, 6.57, 21.043], [6.892, 6.569, 21.043], [8.639, 9.337, 22.803], [8.641, 5.456, 21.33], [2.528, 9.804, 16.356], [10.392, 6.571, 21.039], [1.64, 1.646, 22.853], [8.923, 1.395, 17.304], [3.243, 4.978, 17.396], [3.6, 8.021, 14.158], [10.193, 3.991, 18.825], [3.391, 8.043, 22.43], [5.14, 1.647, 22.854], [5.222, 10.459, 19.248], [0.014, 0.11, 17.058], [10.39, 1.32, 21.042], [0.564, 2.342, 18.097], [9.912, 2.871, 13.261], [5.141, 6.897, 22.855], [4.882, 6.381, 17.552], [6.89, 9.292, 20.846], [10.39, 4.044, 20.848], [8.824, 0.106, 19.16], [6.996, 9.36, 18.621], [3.582, 9.571, 18.522], [6.892, 8.042, 22.43], [3.486, 1.236, 17.64], [8.619, 5.302, 19.182], [5.136, 4.087, 22.804], [8.637, 4.089, 22.805], [5.235, 0.497, 15.885], [6.891, 1.32, 21.043], [1.266, 5.307, 19.212], [8.643, 6.896, 22.855], [5.141, 0.206, 21.33], [7.542, 8.442, 16.585], [9.086, 3.02, 16.068], [3.39, 4.043, 20.845], [1.652, 1.374, 16.79], [6.851, 4.11, 18.687], [1.639, 0.207, 21.328], [1.767, 6.001, 15.445], [5.14, 5.457, 21.331], [5.14, 9.337, 22.803], [8.639, 0.208, 21.33], [6.89, 4.042, 20.847], [8.6, 8.06, 18.847], [3.352, 4.629, 15.498], [1.639, 9.337, 22.801], [9.021, 8.998, 13.703], [6.899, 5.664, 17.307], [3.391, 9.291, 20.846], [10.391, 2.793, 22.431], [1.59, 6.286, 17.53], [1.64, 5.457, 21.331], [1.639, 6.896, 22.855], [5.261, 5.311, 19.216], [10.279, 4.291, 15.117], [4.776, 5.922, 15.587], [1.79, 8.617, 14.901], [1.681, 6.61, 10.733], [8.883, 0.581, 13.256], [6.226, 8.353, 14.167], [8.903, 6.419, 15.098], [8.472, 2.798, 18.706], [8.662, 0.581, 15.264], [7.247, 0.337, 17.278], [8.312, 7.191, 13.146], [3.019, 7.593, 18.011]]}, "structure_after_r2SCAN": {"cell_angstrom": [10.5, 10.5, 28.0], "elements": "O O Si O O O O O O O Si O O O Si Si O O Si Si O O Si Si O O Si O Si Si O Si Si Si Si Si O Si Si O Si O Si O O O O O Si O O O O O O Si O O O O O O O Si O O Si O O O O O Hf O O Hf O O O O O Hf Hf Hf O Hf O O O O Hf O O O Hf O O Hf Hf O O O O O O O Hf O O O Hf Hf Hf O O O O O O O O Hf O O O Hf Hf Hf O Hf O Hf O O Hf O O O O Hf Hf Hf O O Po O Po O Po O O O O O Po O", "tags": "010111010010110100001001011111000111000000000101000011110111110111111000211212212211112222212211112211211212211121122121221121121222211211221221111111111111", "positions_angstrom": [[8.918, 8.432, 8.324], [3.276, 0.485, 12.013], [9.775, 1.052, 7.09], [8.053, 10.213, 10.126], [10.332, 8.627, 10.38], [5.643, 0.583, 10.922], [4.837, 8.443, 7.921], [10.393, 6.94, 12.468], [6.283, 1.078, 8.537], [0.777, 1.049, 6.502], [5.077, 7.928, 13.24], [5.702, 6.305, 5.493], [0.759, 0.51, 11.157], [4.896, 6.669, 9.918], [7.134, 6.383, 6.365], [1.8, 10.394, 12.254], [3.78, 4.45, 5.238], [2.109, 9.531, 5.378], [1.842, 8.138, 6.219], [5.511, 2.351, 7.892], [1.777, 8.778, 12.064], [2.535, 3.349, 7.192], [4.111, 5.93, 5.889], [7.835, 3.934, 10.334], [6.579, 3.515, 7.669], [1.379, 0.067, 13.816], [0.513, 1.442, 9.842], [6.248, 2.693, 17.374], [0.752, 7.727, 11.355], [8.748, 8.695, 9.922], [4.159, 5.885, 7.513], [8.142, 3.76, 7.391], [2.794, 3.078, 8.761], [5.181, 1.703, 16.675], [2.251, 5.146, 10.937], [10.256, 3.659, 11.77], [8.94, 2.442, 6.79], [2.239, 0.499, 6.076], [9.228, 8.556, 6.733], [8.087, 7.658, 5.963], [5.133, 6.892, 8.356], [8.111, 5.044, 6.366], [3.501, 2.99, 5.927], [4.367, 2.756, 8.96], [4.866, 2.257, 6.417], [10.382, 2.767, 10.455], [2.849, 6.98, 5.57], [6.419, 4.692, 10.683], [3.508, 9.333, 8.251], [3.264, 0.193, 7.357], [6.653, 6.576, 7.908], [2.259, 8.384, 7.788], [7.965, 7.695, 10.886], [1.17, 4.457, 11.956], [3.762, 4.99, 11.537], [4.376, 10.15, 11.157], [0.204, 7.961, 6.276], [2.258, 4.367, 9.535], [7.564, 2.321, 10.517], [5.544, 6.493, 12.529], [4.826, 8.836, 11.923], [7.152, 0.629, 13.374], [8.663, 4.085, 8.902], [6.933, 0.89, 10.028], [3.581, 9.739, 9.792], [8.893, 4.517, 11.451], [5.213, 5.691, 11.165], [1.952, 1.78, 9.226], [4.213, 2.516, 15.609], [9.102, 10.183, 6.481], [2.8, 1.732, 5.145], [9.939, 0.973, 8.71], [10.91, 8.036, 22.163], [5.839, 8.144, 18.046], [0.808, 7.885, 16.95], [7.409, 2.788, 22.165], [2.197, 10.06, 18.898], [2.162, 4.081, 22.537], [3.909, 1.312, 20.776], [10.685, 5.235, 16.859], [10.908, 9.287, 20.579], [3.909, 2.786, 22.163], [7.253, 9.938, 15.2], [10.858, 9.321, 18.435], [1.829, 3.074, 15.239], [8.985, 6.718, 16.972], [9.16, 1.642, 22.59], [3.909, 6.563, 20.778], [7.41, 6.562, 20.777], [9.158, 9.331, 22.537], [9.16, 5.45, 21.065], [2.979, 9.925, 16.103], [10.91, 6.565, 20.774], [2.158, 1.64, 22.588], [9.412, 1.387, 17.069], [3.691, 4.916, 17.173], [3.717, 8.001, 14.123], [10.67, 3.985, 18.578], [3.91, 8.037, 22.165], [5.659, 1.64, 22.589], [5.762, 10.442, 18.972], [0.537, 0.151, 16.783], [10.909, 1.314, 20.777], [1.087, 2.407, 17.787], [9.987, 2.821, 13.113], [5.66, 6.89, 22.589], [5.348, 6.315, 17.278], [7.408, 9.286, 20.581], [10.908, 4.037, 20.583], [9.356, 0.096, 18.903], [7.478, 9.305, 18.406], [4.094, 9.516, 18.336], [7.411, 8.035, 22.164], [3.926, 1.154, 17.642], [9.081, 5.309, 18.885], [5.655, 4.081, 22.538], [9.156, 4.082, 22.539], [5.624, 0.363, 15.86], [7.41, 1.313, 20.778], [1.737, 5.34, 18.942], [9.162, 6.89, 22.59], [5.659, 0.2, 21.064], [7.869, 8.346, 16.399], [9.465, 3.102, 15.938], [3.909, 4.037, 20.58], [2.233, 1.439, 16.514], [7.33, 4.059, 18.445], [2.158, 0.201, 21.062], [2.161, 5.8, 15.201], [5.659, 5.451, 21.065], [5.659, 9.331, 22.538], [9.158, 0.202, 21.064], [7.409, 4.036, 20.582], [9.184, 8.039, 18.542], [3.727, 4.481, 15.294], [2.157, 9.331, 22.536], [8.978, 9.028, 13.652], [7.344, 5.573, 17.02], [3.91, 9.285, 20.58], [10.91, 2.786, 22.165], [2.088, 6.246, 17.254], [2.158, 5.451, 21.065], [2.158, 6.89, 22.59], [5.745, 5.266, 18.937], [10.665, 4.311, 14.924], [5.198, 5.728, 15.308], [1.951, 8.706, 14.942], [1.747, 6.651, 10.645], [9.083, 0.646, 13.094], [6.381, 8.375, 14.063], [9.242, 6.39, 14.92], [8.968, 2.774, 18.511], [9.074, 0.616, 15.069], [7.753, 0.279, 17.066], [8.426, 7.18, 13.107], [3.531, 7.591, 17.538]]}, "run_times": ["melt and quench of 2 cells with the learned potential PET-MAD, 64 runs (156 atoms): 1,996 to 5,693 s each on 4 vCPUs (AMD EPYC, Intel Xeon).", "r²SCAN relaxation, 128 runs (156 atoms): 351 to 2,498 s each on 16 vCPUs (AMD EPYC, Intel Xeon).", "HSE06 single point, 4 runs (156 atoms): 860 to 1,402 s each on 16 vCPUs (AMD EPYC, Intel Xeon)."]}